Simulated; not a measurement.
{"reaction": "Mo(OiPr)6 + NH3 → Mo(NH2)(OiPr)5 + iPrOH", "what": "Exchange of OiPr in hexaisopropoxomolybdenum with NH3, in the gas", "ligands": {"OiPr": "isopropoxo", "NH2": "amido"}, "about": "Each species is calculated as one uncharged molecule in vacuum, in its lowest form found, whatever its form in a real solid, liquid or vapour. Molecules are chosen to fill series, and some have never been made.", "series": ["Exchange of X in MoX6 with NH3, in the gas"], "method": {"program": "The DFT code, in Gaussian basis sets, with all electrons and scalar relativity (X2C).", "structures": "Shapes, conformers and spins were searched with the learned potential OrbMol-v2. The lowest few of each spin were then relaxed in PBE0-D3(BJ), which also gave the harmonic vibrations. That used x2c-TZVPPall on C and H, and the energies' basis on other atoms.", "energies": "Single points on those structures, each with a search for lower electronic states, in x2c-TZVPPall (quadruple zeta from K on) with added diffuse functions, and with no counterpoise correction. Open shells are unrestricted, and so is a singlet where that lowers it. Each species has the spin that is lowest in ωB97M-V, which is the main method. ωB97M(2) is a double hybrid.", "thermal_terms": "An ideal gas at 1 bar, of rigid rotors with PBE0-D3(BJ)'s unscaled harmonic vibrations. The entropy of modes under about 100 cm⁻¹ is damped by Grimme's formula. Only one conformer counts, so entropies and free energies of floppy molecules are rough. All the methods share these terms, and the spin–orbit shift.", "charges_and_bond_orders": "Intrinsic charges and spin populations come from the DFT code's own form of intrinsic atomic orbitals, and bond orders are Wiberg–Mayer indices in similar orbitals.", "spin_orbit_coupling": "Its shift is that of self-consistent two-component PBE0, in a triple-zeta basis with spin–orbit core potentials on heavy atoms. A light degenerate radical has its first-order lowering instead, and a free F, Cl or Br atom has its hydride's shift plus that lowering (an atom's from the DFT code's built-in PBE atom)."}, "check_against_measurements": "This reaction counts as unchecked, as the check had too few cases like it. On 30 measured exchange enthalpies (nearly all the mean, per ligand, of replacing all of a centre's halides, methyls or hydrides with HF or water), ωB97M-V is off by a mean of 5 kJ/mol (11%), and passes the marks that were set beforehand.", "check_of_the_search": "Of 139 random reactions that were searched again, with 2.5 times the effort and other random starts, 0 of 263 species and 2 of 32 saddles came out over 4 kJ/mol lower. The largest fall in a barrier was 41 kJ/mol (13%). The reaction enthalpies moved by a mean of 0.1 kJ/mol (0.04%). That leaves out 1 whose repeat hadn't ended.", "products_less_reactants": {"enthalpy_at_298_K_kJ_per_mol": {"ωB97M-V": 57.6, "PBE0-D3(BJ)": 52.3, "r²SCAN-D4": 58.4, "ωB97M(2)": 59.7}, "agreement": "The 4 values agree on its sign. They span 7 kJ/mol, or 13% of ωB97M-V's.", "its_parts_kJ_per_mol": {"ωB97M-V electronic energy": 57.6, "spin–orbit shift": 0.0, "PBE0-D3(BJ) zero-point energy": 4.4, "heating to 298 K": -4.5}, "PBE0-D3(BJ)_entropy_at_298_K_J_per_mol_K": 34, "ωB97M-V_Gibbs_energy_at_1_bar_kJ_per_mol": {"298 K": 47, "500 K": 38, "700 K": 28}, "D3(BJ)_dispersion's_part_of_PBE0's_value_kJ_per_mol": 16.3}, "barrier": {"path": "One step, in the reactant's spin, in which one molecule of the co-reactant binds to the centre, and passes a hydrogen to the leaving ligand's donor atom. No other mechanism was searched, and one may be faster. Any complex of the two reactants isn't calculated here. Where a Lewis acid meets a base such as NH3 or H2O, the barrier from their complex can be higher by 100 kJ/mol or more.", "search": "It's the lowest found in 48 tries with the learned potential OrbMol-v2, refined in PBE0-D3(BJ). Only the potential's own saddle, which lies close by, was followed downhill to both sides.", "check_against_measurements": "This kind of step is unchecked, as the check had no such case. A check on 9 measured activation energies (of β-hydride elimination from alkyls of B, Al and Ga, and of the decay of SiH4, Si2H6 and GeH4) missed its marks, as only 5 gave a saddle in PBE0. With ωB97M-V added for such saddles, 9 of the same cases give one, and ωB97M-V is off by a mean of 10 kJ/mol (6.3%), and most on Si2H6, whose saddle lies under its products. Its changes between like molecules are 83% off, and too few are clear for a verdict.", "from_the_separate_reactants_to_the_saddle_without_tunnelling": {"enthalpy_at_298_K_kJ_per_mol": {"ωB97M-V": 90.9, "PBE0-D3(BJ)": 92.0, "r²SCAN-D4": 86.5, "ωB97M(2)": 92.1}, "agreement": "The 4 values agree on its sign. They span 6 kJ/mol, or 6% of ωB97M-V's.", "its_parts_kJ_per_mol": {"ωB97M-V electronic energy": 94.9, "spin–orbit shift": 0.0, "PBE0-D3(BJ) zero-point energy": 4.2, "heating to 298 K": -8.1}, "PBE0-D3(BJ)_entropy_at_298_K_J_per_mol_K": -190, "ωB97M-V_Gibbs_energy_at_1_bar_kJ_per_mol": {"298 K": 147, "500 K": 184, "700 K": 219}, "D3(BJ)_dispersion's_part_of_PBE0's_value_kJ_per_mol": -23.3}, "saddle_in_PBE0-D3(BJ)": {"imaginary_wavenumber_cm⁻¹": 689, "breaking": [{"bond": "N–H", "length_Å": 1.318, "order": 0.39}, {"bond": "Mo–O", "length_Å": 2.332, "order": 0.32}], "forming": [{"bond": "O–H", "length_Å": 1.126, "order": 0.46}, {"bond": "Mo–N", "length_Å": 2.187, "order": 0.59}], "moving_hydrogen's_intrinsic_charge_e": 0.34, "centre's_intrinsic_charge_e": 1.87, "atoms_Å": "Mo 0.000 0.000 0.000; C -0.513 -3.810 -1.663; C -0.332 -2.339 -1.984; C 0.630 -2.138 -3.139; O 0.188 -1.689 -0.848; H -1.217 -3.955 -0.845; H -0.893 -4.340 -2.539; H 0.443 -4.258 -1.382; H -1.298 -1.893 -2.239; H 0.232 -2.586 -4.052; H 0.793 -1.076 -3.317; H 1.591 -2.607 -2.916; C 1.618 3.560 -0.036; C 2.099 2.182 -0.444; C 3.034 2.247 -1.637; O 1.001 1.377 -0.806; H 0.959 3.493 0.827; H 1.086 4.034 -0.865; H 2.470 4.191 0.228; H 2.601 1.704 0.404; H 3.920 2.834 -1.387; H 3.353 1.251 -1.938; H 2.533 2.723 -2.483; C -1.346 -2.359 3.069; C -1.411 -2.164 1.568; C -2.766 -2.549 1.005; O -1.179 -0.807 1.256; H -2.102 -1.750 3.568; H -0.366 -2.077 3.455; H -1.525 -3.407 3.320; H -0.635 -2.772 1.092; H -2.973 -3.607 1.180; H -3.552 -1.960 1.483; H -2.802 -2.358 -0.069; C -0.304 1.095 4.117; C 0.819 0.772 3.150; C 2.151 1.330 3.611; O 0.529 1.286 1.872; H -1.247 0.683 3.758; H -0.098 0.676 5.104; H -0.415 2.178 4.223; H 0.916 -0.315 3.063; H 2.436 0.915 4.581; H 2.098 2.417 3.702; H 2.929 1.083 2.887; C 3.148 -2.135 1.823; C 2.491 -1.715 0.521; C 3.508 -1.299 -0.525; O 1.611 -0.664 0.801; H 2.394 -2.427 2.554; H 3.733 -1.313 2.242; H 3.814 -2.984 1.657; H 1.913 -2.557 0.122; H 4.096 -0.450 -0.169; H 3.005 -1.013 -1.449; H 4.190 -2.123 -0.745; C -2.977 1.365 -2.401; C -1.462 1.305 -2.338; C -0.841 1.208 -3.719; O -1.078 0.187 -1.583; H -3.304 2.228 -2.985; H -3.366 0.461 -2.874; H -3.408 1.438 -1.403; H -1.074 2.221 -1.875; H 0.246 1.184 -3.640; H -1.177 0.302 -4.228; H -1.124 2.071 -4.326; N -1.370 1.590 0.613; H -0.504 1.646 1.604; H -2.282 1.184 0.761; H -1.436 2.360 -0.037"}}, "rates": {"method": "Transition-state theory for this one path, with no tunnelling or recrossing, for a free precursor molecule in 100 Pa of the co-reactant. It's capped where the step or its reverse would outrun the collisions of hard spheres 5 Å across. Where the two bind by over about 90 kJ/mol, most of the precursor can be held as their complex, and reacts more slowly than this. It's the forward rate alone, in the high-pressure limit, so a small molecule at a reactor's pressure can be far slower, and a surface far faster. The rates aren't checked against measurements, and an error of 10 kJ/mol changes one 8-fold at 300 °C. The methods share their entropies, whose error can be tenfold too, and isn't in the spread.", "200 °C": {"log10_of_the_rate_per_s": {"ωB97M-V": -9.8, "PBE0-D3(BJ)": -9.9, "r²SCAN-D4": -9.3, "ωB97M(2)": -9.9}, "spread_across_methods_in_powers_of_ten": 0.6, "in_ωB97M-V": {"set_by": "the saddle", "ΔH_kJ_per_mol": 91, "log10_of_the_prefactor_of_exp(−ΔH/RT)_per_s": 0.2}}, "300 °C": {"log10_of_the_rate_per_s": {"ωB97M-V": -7.9, "PBE0-D3(BJ)": -8.0, "r²SCAN-D4": -7.5, "ωB97M(2)": -8.0}, "spread_across_methods_in_powers_of_ten": 0.5, "in_ωB97M-V": {"set_by": "the saddle", "ΔH_kJ_per_mol": 91, "log10_of_the_prefactor_of_exp(−ΔH/RT)_per_s": 0.4}}, "400 °C": {"log10_of_the_rate_per_s": {"ωB97M-V": -6.5, "PBE0-D3(BJ)": -6.6, "r²SCAN-D4": -6.2, "ωB97M(2)": -6.6}, "spread_across_methods_in_powers_of_ten": 0.4, "in_ωB97M-V": {"set_by": "the saddle", "ΔH_kJ_per_mol": 92, "log10_of_the_prefactor_of_exp(−ΔH/RT)_per_s": 0.6}}}, "species": [{"species": "Mo(OiPr)6", "name": "hexaisopropoxomolybdenum", "formula": "C18H42MoO6", "spin": "singlet", "starts_relaxed": {"by the learned potential": 60, "by DFT, until clearly higher": 2}, "in_PBE0-D3(BJ)": {"bonds_to_the_centre": [{"ligand": "OiPr", "count": 1, "distances_Å": {"Mo–O": 1.913}, "bond_order": 0.8, "relaxed_force_constant_N_per_m": 261, "ligand's_intrinsic_charge_e": -0.36}, {"ligand": "OiPr", "count": 2, "distances_Å": {"Mo–O": 1.903}, "bond_order": 0.81, "relaxed_force_constant_N_per_m": 277, "ligand's_intrinsic_charge_e": -0.34}, {"ligand": "OiPr", "count": 1, "distances_Å": {"Mo–O": 1.868}, "bond_order": 0.91, "relaxed_force_constant_N_per_m": 332, "ligand's_intrinsic_charge_e": -0.27}, {"ligand": "OiPr", "count": 2, "distances_Å": {"Mo–O": 1.885}, "bond_order": 0.87, "relaxed_force_constant_N_per_m": 291, "ligand's_intrinsic_charge_e": -0.31}], "angles_degrees": {"O–Mo–O": [83, 84, 87, 89, 92, 93, 96, 97, 168, 169, 174]}, "centre's_charge_e": {"intrinsic": 1.9, "Bader": 2.94}, "dipole_moment_D": 0.74, "highest_filled_level_eV": -7.25, "orbital_gap_eV": 4.97, "zero_point_energy_kJ_per_mol": 1549.1, "entropy_at_298_K_J_per_mol_K": 875, "strongest_harmonic_infrared_bands_[cm⁻¹,km/mol]": [[608, 534], [1011, 476], [1149, 346], [1158, 392], [1191, 414]], "atoms_Å": "Mo 0.000 0.000 0.000; C -0.381 -3.506 -2.335; C -0.314 -1.993 -2.286; C 0.545 -1.430 -3.403; O 0.209 -1.587 -1.047; H -1.027 -3.894 -1.547; H -0.778 -3.841 -3.296; H 0.616 -3.932 -2.206; H -1.327 -1.581 -2.381; H 0.136 -1.702 -4.378; H 0.597 -0.343 -3.336; H 1.561 -1.827 -3.332; C 2.783 2.431 0.010; C 2.475 1.447 -1.103; C 2.811 2.003 -2.472; O 1.114 1.108 -1.073; H 2.531 2.001 0.979; H 2.199 3.344 -0.125; H 3.844 2.693 0.004; H 3.060 0.534 -0.939; H 3.873 2.247 -2.540; H 2.573 1.277 -3.251; H 2.235 2.913 -2.661; C -1.870 -2.781 2.465; C -1.804 -2.256 1.045; C -3.169 -2.196 0.385; O -1.239 -0.976 1.055; H -2.517 -2.145 3.074; H -0.876 -2.790 2.914; H -2.268 -3.797 2.482; H -1.151 -2.906 0.449; H -3.611 -3.192 0.329; H -3.837 -1.550 0.958; H -3.087 -1.790 -0.624; C -1.677 2.785 2.529; C -0.886 1.492 2.527; C 0.172 1.446 3.613; O -0.264 1.334 1.282; H -2.416 2.781 1.727; H -2.197 2.910 3.480; H -1.012 3.639 2.383; H -1.569 0.641 2.653; H -0.292 1.512 4.599; H 0.869 2.279 3.501; H 0.734 0.514 3.551; C 2.039 -2.908 1.331; C 2.519 -1.614 0.699; C 3.830 -1.146 1.301; O 1.544 -0.622 0.884; H 1.110 -3.232 0.865; H 1.868 -2.763 2.400; H 2.787 -3.694 1.204; H 2.640 -1.778 -0.379; H 3.714 -0.984 2.374; H 4.159 -0.210 0.849; H 4.609 -1.896 1.147; C -1.855 2.854 -1.572; C -1.454 1.537 -2.208; C -2.452 1.067 -3.247; O -1.331 0.565 -1.200; H -1.917 3.638 -2.329; H -2.831 2.761 -1.089; H -1.122 3.148 -0.821; H -0.467 1.659 -2.669; H -2.127 0.133 -3.706; H -3.430 0.906 -2.789; H -2.559 1.815 -4.035"}}, {"species": "NH3", "name": "ammonia", "formula": "H3N", "smiles": "N", "spin": "singlet"}, {"species": "Mo(NH2)(OiPr)5", "name": "amidopentaisopropoxomolybdenum", "formula": "C15H37MoNO5", "spin": "singlet", "starts_relaxed": {"by the learned potential": 68, "by DFT, until clearly higher": 2}, "in_PBE0-D3(BJ)": {"bonds_to_the_centre": [{"ligand": "NH2", "count": 1, "distances_Å": {"Mo–N": 1.989}, "bond_order": 0.91, "relaxed_force_constant_N_per_m": 269, "ligand's_intrinsic_charge_e": -0.28}, {"ligand": "OiPr", "count": 2, "distances_Å": {"Mo–O": 1.88}, "bond_order": 0.88, "relaxed_force_constant_N_per_m": 319, "ligand's_intrinsic_charge_e": -0.29}, {"ligand": "OiPr", "count": 1, "distances_Å": {"Mo–O": 1.893}, "bond_order": 0.84, "relaxed_force_constant_N_per_m": 293, "ligand's_intrinsic_charge_e": -0.32}, {"ligand": "OiPr", "count": 1, "distances_Å": {"Mo–O": 1.869}, "bond_order": 0.9, "relaxed_force_constant_N_per_m": 315, "ligand's_intrinsic_charge_e": -0.28}, {"ligand": "OiPr", "count": 1, "distances_Å": {"Mo–O": 1.934}, "bond_order": 0.76, "relaxed_force_constant_N_per_m": 238, "ligand's_intrinsic_charge_e": -0.39}], "angles_degrees": {"N–Mo–O": [82, 83, 88, 99, 169], "O–Mo–O": [81, 83, 89, 92, 94, 96, 101, 165, 168]}, "centre's_charge_e": {"intrinsic": 1.84, "Bader": 2.87}, "dipole_moment_D": 2.31, "highest_filled_level_eV": -6.85, "orbital_gap_eV": 4.83, "zero_point_energy_kJ_per_mol": 1360.2, "entropy_at_298_K_J_per_mol_K": 798, "strongest_harmonic_infrared_bands_[cm⁻¹,km/mol]": [[1017, 379], [1027, 502], [1155, 305], [1163, 343], [1193, 438]], "atoms_Å": "Mo 0.000 0.000 0.000; N 1.514 -0.161 -1.279; H 2.395 -0.565 -0.999; H 1.653 0.455 -2.066; C -2.598 2.518 1.262; C -1.641 1.620 2.024; C -2.211 1.140 3.344; O -1.322 0.510 1.236; H -3.529 1.988 1.049; H -2.153 2.827 0.315; H -2.830 3.410 1.847; H -0.706 2.168 2.203; H -3.136 0.584 3.180; H -1.501 0.485 3.849; H -2.427 1.988 3.997; C 2.023 -0.657 3.173; C 2.293 -1.004 1.721; C 3.098 -2.280 1.569; O 1.066 -1.153 1.057; H 2.960 -0.514 3.716; H 1.464 -1.464 3.650; H 1.437 0.259 3.235; H 2.846 -0.174 1.260; H 4.072 -2.184 2.053; H 3.258 -2.515 0.515; H 2.565 -3.117 2.025; C -1.657 2.418 -3.045; C -0.746 1.235 -2.778; C -1.152 -0.002 -3.555; O -0.761 0.966 -1.408; H -1.340 3.285 -2.464; H -1.640 2.683 -4.103; H -2.682 2.170 -2.763; H 0.278 1.519 -3.070; H -0.477 -0.829 -3.335; H -2.164 -0.302 -3.277; H -1.128 0.199 -4.628; C 1.506 3.443 -0.450; C 1.997 2.303 0.426; C 2.706 2.817 1.665; O 0.918 1.502 0.801; H 1.008 3.058 -1.340; H 2.337 4.079 -0.762; H 0.788 4.055 0.101; H 2.700 1.695 -0.165; H 3.058 1.991 2.283; H 3.564 3.436 1.393; H 2.021 3.422 2.265; C -1.948 -3.662 0.067; C -0.679 -2.964 -0.379; C -0.193 -3.438 -1.736; O -0.905 -1.583 -0.420; H -2.750 -3.489 -0.654; H -1.783 -4.738 0.150; H -2.270 -3.282 1.037; H 0.112 -3.135 0.364; H -0.972 -3.299 -2.489; H 0.067 -4.497 -1.698; H 0.689 -2.871 -2.038"}}, {"species": "iPrOH", "name": "isopropanol", "formula": "C3H8O", "smiles": "CC(C)O", "spin": "singlet"}], "run_times": ["search over shapes, conformers and spins, with the learned potential OrbMol-v2, 4 runs (4 to 67 atoms): 11 to 2,135 s each on 4 vCPUs (AMD EPYC).", "PBE0-D3(BJ) relaxations and vibrations, in the DFT code (67 atoms): 132 s on one H200.", "single points in four functionals, with PBE0's charges and bond orders, in the DFT code (67 atoms): 55 s on one H200.", "PBE0-D3(BJ) relaxations and vibrations, in the DFT code, 2 runs (4 to 12 atoms): 7 to 21 s each on 4 vCPUs (AMD EPYC).", "single points in four functionals, with PBE0's charges and bond orders, in the DFT code, 2 runs (4 to 12 atoms): 15 to 40 s each on 4 vCPUs (AMD EPYC).", "PBE0-D3(BJ) relaxations and vibrations, in the DFT code (59 atoms): 1,859 s on 32 vCPUs (AMD EPYC).", "single points in four functionals, with PBE0's charges and bond orders, in the DFT code (59 atoms): 466 s on 32 vCPUs (AMD EPYC).", "PBE0 single points without and with spin–orbit coupling, in the DFT code, 2 runs (67 to 71 atoms): 59 to 66 s each on 32 vCPUs (AMD EPYC).", "PBE0 single points without and with spin–orbit coupling, in the DFT code, 2 runs (4 to 12 atoms): 3 to 5 s each on 4 vCPUs (AMD EPYC).", "PBE0 single points without and with spin–orbit coupling, in the DFT code (59 atoms): 99 s on 16 vCPUs (AMD EPYC).", "search for the saddle point, with the learned potential OrbMol-v2 (71 atoms): 8,514 s on 4 vCPUs (AMD EPYC).", "PBE0-D3(BJ) saddle search and vibrations, in the DFT code (71 atoms): 78 s on one H200.", "single points in four functionals, with PBE0's charges and bond orders, in the DFT code (71 atoms): 58 s on one H100."]}